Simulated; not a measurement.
{"material": "amorphous SiO₂/largely crystalline HfO₂ with an oxide layer of 75% Ge and 25% Sr", "family": "dipole layers between amorphous silica and largely crystalline hafnia", "design": {"dopant": "Ge", "codopant": "Sr", "share": 25}, "added_cations_1e14_per_cm2": {"Ge": 5.44, "Sr": 1.81}, "method": "Learned potentials made this structure. NEP89 quenched the two films, and PET-MAD relaxed them, and then, with every mass set to 25 u, melted the middle of the stack at 5000 K, held it at 3200 K for 4.5 ps, cooled it to 1400 K in 9 ps and then to 100 K, and relaxed it. r²SCAN at 500 eV (PAW, Γ point, dipole correction) then relaxed it for up to 12 steps, towards 0.12 eV/Å. Atoms tagged 0 stayed where the potentials put them, and those tagged 2 moved as one body. The undoped stacks' and crystalline oxides' values were calculated beforehand in the DFT code, with the same PAW files. A threshold shift is the vacuum step of a blank, which is the same stack with a layer of HfO₂, less this stack's.", "check_against_measurements": "This method missed its check: for six elements, differences between mean shifts were 0.32 V off, where 0.25 was allowed and predicting no change gives 0.44. That supports a large change's direction, and not its size. The other quantities are unchecked. No measured shift was compared for Ge. Measured with Sr alone, in other stacks: the most negative of five caps of unknown dose (Kirsch et al., Applied Physics Letters, 2008), whose shifts were 0.25 to 0.6 V in size (Sivasubramani et al., VLSI Symposium 2007).", "limits": "There is no silicon channel, gate metal or fixed charge, and the layer was put at the interface by hand. The potentials have no explicit long-range electrostatics. PET-MAD's energies favour large dipoles more than r²SCAN's do, so it probably exaggerates differences between layers. The slab's free faces can set its gap. The melt's height is fixed by an assumed volume for each oxide, which the added thickness mostly repeats.", "note": "This is one small glass. Its step scatters from glass to glass by 0.6 to 1.2 V, depending on the layer, so only the mean of many is a prediction. A state's shares are as the DFT code divides it among the atoms, and another division would give other shares.", "zero_of_the_shifts": "The blank only adds HfO₂ to HfO₂, which should shift nothing, yet its vacuum step lies 0.26 ± 0.05 V from that of the stack with no layer, for an unknown cause. So the zero of these shifts is unsure by about that much, and those from the blank were mostly more negative than the measured ones.", "threshold_shift_of_all_cells_V": {"mean": -0.5, "standard_error": 0.07, "cells": 128, "mean_from_the_stack_with_no_layer": -0.235}, "r2SCAN": {"vacuum_step_hafnia_less_silica_eV": 0.002, "slab_gap_eV": 3.03, "highest_filled_state_shares": {"O": 0.96, "Si": 0.0, "Hf": 0.04, "Ge": 0.0, "Sr": 0.0}, "lowest_empty_state_shares": {"O": 0.57, "Si": 0.04, "Hf": 0.06, "Ge": 0.32, "Sr": 0.01}, "threshold_shift_V": -1.824, "largest_force_left_eV_per_angstrom": 0.08, "dopants": {"Ge": {"effective_coordination_number": 4.06, "oxygen_bond_angstrom": 1.782, "share_of_its_oxygens_on_Si": 0.24, "share_of_its_oxygens_on_Hf": 0.71}, "Sr": {"effective_coordination_number": 4.79, "oxygen_bond_angstrom": 2.553, "share_of_its_oxygens_on_Si": 0.25, "share_of_its_oxygens_on_Hf": 0.83}}, "Si_O_Si_bridges": 45, "oxygens_on_one_Si": 6, "O_O_bonds": 0}, "structure_from_the_learned_potentials": {"cell_angstrom": [10.5, 10.5, 29.0], "elements": "O O Si O O O O O O Si Si Si Si O O Si O Si O O O Si Si O O Si O O Si O O O O Si O Si Si O O Si O O O O O O O O Si O O O Si O O O O Si Si Si Si O Si Si O O O O O Si O O Hf O O Hf O Hf Hf O O O Hf Hf O O Hf O Hf O Hf O O O Hf O Hf O O O O O Hf O O O O O O O O O O O O O O O O Hf O O Hf Hf O O O Hf O O Hf Hf O O O Hf O O Hf Hf O Hf Hf Hf O O Ge Sr Ge O O Ge O O Ge O O Ge O O O O O Sr O Ge", "tags": "1100100101001000111011101110101010011110011010010110010101100001001110102121212121212111222222121111122122221112111121111112112222112222122121221111111111111111111111", "positions_angstrom": [[9.391, 6.893, 13.126], [4.294, 8.391, 9.894], [0.344, 5.976, 6.193], [9.718, 9.804, 5.382], [3.805, 3.873, 10.432], [4.152, 6.838, 7.88], [7.251, 0.693, 5.266], [9.652, 4.79, 11.393], [0.529, 8.757, 7.5], [6.769, 9.998, 11.383], [0.458, 9.596, 8.872], [3.5, 6.407, 6.453], [6.29, 4.327, 12.178], [6.832, 5.11, 6.743], [0.654, 3.058, 7.925], [5.507, 4.121, 6.612], [6.845, 10.251, 9.781], [9.364, 8.572, 11.117], [7.941, 5.317, 9.207], [6.113, 8.684, 7.886], [1.979, 2.108, 9.967], [5.15, 3.268, 9.662], [8.418, 5.676, 10.717], [4.323, 5.068, 5.996], [0.291, 8.499, 11.903], [2.354, 2.414, 13.264], [6.977, 3.279, 13.253], [5.189, 3.599, 8.12], [0.603, 2.063, 9.189], [5.562, 2.706, 5.74], [7.214, 5.609, 11.817], [8.28, 10.356, 7.469], [7.104, 1.114, 14.75], [6.818, 10.139, 8.152], [4.544, 0.043, 5.35], [1.469, 9.525, 11.493], [3.367, 2.297, 10.644], [5.563, 9.06, 11.953], [9.62, 9.413, 9.746], [5.759, 1.071, 5.903], [3.595, 9.379, 7.5], [3.87, 6.887, 12.108], [4.654, 1.698, 9.86], [9.48, 6.137, 7.123], [3.346, 1.801, 12.165], [8.721, 3.647, 7.473], [3.735, 7.748, 5.491], [1.689, 9.329, 9.892], [0.486, 8.895, 5.866], [10.0, 2.18, 10.396], [8.911, 7.169, 10.529], [1.92, 6.02, 6.671], [4.563, 8.34, 8.304], [9.054, 1.669, 12.864], [1.916, 9.595, 5.422], [6.319, 3.576, 10.721], [0.292, 7.362, 5.297], [4.163, 8.347, 11.507], [7.482, 1.717, 13.276], [8.717, 0.44, 5.998], [3.476, 9.358, 5.872], [0.119, 4.393, 5.714], [10.071, 3.192, 6.709], [10.363, 1.771, 11.936], [9.642, 1.796, 5.996], [0.574, 0.648, 8.496], [2.942, 9.301, 12.107], [0.875, 2.847, 12.674], [6.644, 0.917, 12.154], [8.234, 5.179, 7.61], [8.167, 9.324, 11.894], [5.866, 0.78, 7.499], [6.757, 5.997, 22.207], [8.018, 0.715, 17.595], [5.008, 7.11, 21.916], [1.782, 6.526, 16.164], [6.756, 4.624, 23.679], [4.741, 9.759, 19.583], [1.51, 3.333, 23.307], [3.071, 8.608, 19.711], [3.259, 4.624, 23.678], [7.526, 7.815, 19.318], [8.509, 8.583, 23.303], [9.671, 4.254, 16.596], [1.511, 9.838, 21.721], [3.991, 3.364, 16.79], [9.664, 6.897, 18.671], [10.404, 5.799, 20.168], [3.257, 5.997, 22.205], [3.258, 9.874, 23.679], [10.258, 0.75, 22.203], [10.258, 4.626, 23.68], [3.258, 2.183, 23.734], [6.758, 7.433, 23.732], [1.243, 9.303, 19.633], [1.51, 4.588, 21.724], [6.934, 7.47, 17.365], [5.007, 8.132, 18.221], [4.754, 0.354, 17.867], [0.388, 5.284, 17.868], [7.78, 3.367, 16.433], [8.506, 4.588, 21.724], [8.509, 3.333, 23.307], [10.019, 8.439, 20.066], [10.258, 2.185, 23.731], [3.257, 7.432, 23.73], [5.008, 1.862, 21.917], [10.258, 7.436, 23.731], [8.405, 5.889, 17.455], [2.331, 1.451, 14.568], [2.416, 1.499, 17.343], [8.507, 9.838, 21.719], [8.894, 8.673, 17.577], [10.246, 0.578, 19.99], [6.06, 2.674, 18.647], [3.413, 0.796, 20.024], [8.508, 7.112, 21.916], [5.669, 5.827, 17.772], [6.685, 0.055, 20.019], [2.235, 2.989, 15.934], [0.233, 2.516, 16.548], [1.904, 3.132, 19.173], [0.527, 1.796, 18.44], [6.758, 0.747, 22.207], [0.911, 7.78, 18.019], [9.295, 10.041, 15.277], [10.258, 9.876, 23.673], [1.509, 8.583, 23.303], [5.008, 9.835, 21.722], [1.51, 1.864, 21.916], [8.408, 9.682, 19.537], [1.64, 5.04, 19.503], [5.009, 4.586, 21.722], [6.759, 2.183, 23.733], [6.759, 9.874, 23.678], [5.009, 8.581, 23.306], [3.459, 5.876, 20.047], [8.508, 1.864, 21.916], [3.258, 0.747, 22.208], [0.118, 9.101, 16.419], [1.508, 7.113, 21.915], [4.065, 2.101, 18.442], [10.257, 5.998, 22.208], [5.009, 3.332, 23.305], [1.542, 5.752, 12.824], [1.916, 8.549, 15.677], [7.739, 10.447, 15.946], [5.73, 4.551, 15.593], [7.621, 2.468, 17.946], [3.415, 6.219, 14.923], [2.859, 5.925, 17.731], [8.816, 6.578, 14.735], [9.358, 4.818, 14.474], [7.216, 6.753, 15.297], [4.274, 6.537, 18.586], [1.139, 4.685, 15.618], [2.958, 3.758, 13.948], [10.358, 5.372, 12.905], [6.524, 9.232, 16.227], [0.733, 10.32, 17.887], [10.187, 7.112, 15.735], [0.815, 0.452, 11.933], [9.238, 2.976, 18.549], [3.792, 10.062, 15.776], [4.997, 4.795, 13.021], [3.336, 5.606, 13.267]]}, "structure_after_r2SCAN": {"cell_angstrom": [10.5, 10.5, 29.0], "elements": "O O Si O O O O O O Si Si Si Si O O Si O Si O O O Si Si O O Si O O Si O O O O Si O Si Si O O Si O O O O O O O O Si O O O Si O O O O Si Si Si Si O Si Si O O O O O Si O O Hf O O Hf O Hf Hf O O O Hf Hf O O Hf O Hf O Hf O O O Hf O Hf O O O O O Hf O O O O O O O O O O O O O O O O Hf O O Hf Hf O O O Hf O O Hf Hf O O O Hf O O Hf Hf O Hf Hf Hf O O Ge Sr Ge O O Ge O O Ge O O Ge O O O O O Sr O Ge", "tags": "1100100101001000111011101110101010011110011010010110010101100001001110102121212121212111222222121111122122221112111121111112112222112222122121221111111111111111111111", "positions_angstrom": [[9.484, 7.029, 13.022], [4.35, 8.456, 9.878], [0.344, 5.976, 6.193], [9.718, 9.804, 5.382], [3.851, 3.878, 10.433], [4.152, 6.838, 7.88], [7.251, 0.693, 5.266], [9.784, 4.869, 11.393], [0.529, 8.757, 7.5], [6.85, 10.056, 11.389], [0.458, 9.596, 8.872], [3.5, 6.407, 6.453], [6.43, 4.429, 12.137], [6.832, 5.11, 6.743], [0.654, 3.058, 7.925], [5.507, 4.121, 6.612], [6.891, 10.278, 9.778], [9.437, 8.59, 11.148], [8.008, 5.343, 9.205], [6.113, 8.684, 7.886], [2.127, 2.039, 9.845], [5.213, 3.311, 9.675], [8.551, 5.73, 10.689], [4.323, 5.068, 5.996], [0.376, 8.581, 11.906], [2.495, 2.51, 13.262], [7.178, 3.392, 13.17], [5.189, 3.599, 8.12], [0.692, 2.06, 9.176], [5.562, 2.706, 5.74], [7.34, 5.711, 11.768], [8.28, 10.356, 7.469], [7.317, 1.324, 14.761], [6.818, 10.139, 8.152], [4.544, 0.043, 5.35], [1.554, 9.571, 11.448], [3.452, 2.29, 10.626], [5.619, 9.158, 11.953], [9.651, 9.475, 9.786], [5.759, 1.071, 5.903], [3.595, 9.379, 7.5], [4.026, 6.927, 12.013], [4.787, 1.728, 9.896], [9.48, 6.137, 7.123], [3.418, 1.817, 12.151], [8.721, 3.647, 7.473], [3.735, 7.748, 5.491], [1.724, 9.322, 9.848], [0.486, 8.895, 5.866], [10.145, 2.268, 10.405], [9.068, 7.208, 10.443], [1.92, 6.02, 6.671], [4.563, 8.34, 8.304], [9.199, 1.714, 12.835], [1.916, 9.595, 5.422], [6.4, 3.681, 10.68], [0.292, 7.362, 5.297], [4.251, 8.413, 11.486], [7.64, 1.828, 13.246], [8.717, 0.44, 5.998], [3.476, 9.358, 5.872], [0.119, 4.393, 5.714], [10.071, 3.192, 6.709], [10.51, 1.832, 11.933], [9.642, 1.796, 5.996], [0.574, 0.648, 8.496], [3.017, 9.337, 12.062], [1.01, 2.897, 12.682], [6.777, 0.977, 12.174], [8.234, 5.179, 7.61], [8.212, 9.32, 11.9], [5.866, 0.78, 7.499], [7.267, 6.41, 22.178], [8.436, 1.085, 17.568], [5.518, 7.523, 21.887], [2.144, 6.859, 16.151], [7.266, 5.037, 23.65], [5.226, 10.175, 19.561], [2.019, 3.746, 23.278], [3.54, 9.029, 19.626], [3.769, 5.037, 23.649], [8.076, 8.117, 19.306], [9.018, 8.996, 23.274], [10.096, 4.585, 16.601], [2.021, 10.252, 21.692], [4.405, 3.687, 16.669], [10.118, 7.258, 18.67], [10.918, 6.192, 20.142], [3.767, 6.41, 22.176], [3.767, 10.287, 23.65], [10.768, 1.163, 22.174], [10.768, 5.04, 23.651], [3.768, 2.596, 23.705], [7.268, 7.846, 23.703], [1.714, 9.7, 19.604], [2.019, 5.001, 21.695], [7.4, 7.812, 17.358], [5.551, 8.483, 18.308], [5.218, 0.742, 17.833], [0.854, 5.661, 17.831], [8.195, 3.699, 16.392], [9.016, 5.001, 21.696], [9.018, 3.746, 23.278], [10.524, 8.81, 20.047], [10.768, 2.598, 23.702], [3.767, 7.846, 23.701], [5.518, 2.275, 21.888], [10.768, 7.849, 23.702], [8.896, 6.256, 17.377], [2.578, 1.65, 14.622], [2.856, 1.846, 17.335], [9.016, 10.251, 21.69], [9.35, 9.041, 17.538], [10.743, 0.957, 19.971], [6.49, 3.069, 18.622], [3.91, 1.218, 19.996], [9.017, 7.526, 21.887], [6.099, 6.182, 17.695], [7.188, 0.408, 19.972], [2.611, 3.305, 15.893], [0.656, 2.841, 16.55], [2.382, 3.529, 19.112], [0.985, 2.166, 18.433], [7.267, 1.16, 22.178], [1.316, 8.147, 17.936], [9.688, 10.438, 15.259], [10.767, 10.289, 23.644], [2.019, 8.996, 23.274], [5.517, 10.248, 21.693], [2.019, 2.278, 21.888], [8.903, 10.028, 19.533], [2.13, 5.429, 19.464], [5.519, 4.999, 21.693], [7.269, 2.596, 23.704], [7.268, 10.287, 23.649], [5.518, 8.994, 23.277], [3.953, 6.251, 20.015], [9.018, 2.277, 21.887], [3.767, 1.161, 22.179], [0.55, 9.48, 16.373], [2.017, 7.526, 21.886], [4.502, 2.489, 18.392], [10.767, 6.412, 22.179], [5.519, 3.745, 23.276], [1.709, 5.858, 12.693], [2.36, 8.878, 15.664], [8.136, 10.778, 15.962], [6.156, 4.905, 15.55], [8.046, 2.83, 17.919], [3.659, 6.416, 14.816], [3.319, 6.344, 17.696], [9.171, 6.891, 14.73], [9.687, 5.1, 14.499], [7.578, 7.094, 15.3], [4.748, 6.911, 18.561], [1.5, 4.999, 15.598], [3.103, 3.909, 13.823], [10.523, 5.551, 12.856], [6.952, 9.543, 16.272], [1.155, 10.698, 17.846], [10.609, 7.514, 15.551], [0.943, 0.511, 11.885], [9.667, 3.338, 18.524], [4.231, 10.413, 15.792], [5.175, 4.9, 13.01], [3.493, 5.709, 13.216]]}, "run_times": ["melt and quench of 2 cells with the learned potential PET-MAD, 64 runs (166 atoms): 2,012 to 7,295 s each on 4 vCPUs (AMD EPYC, Intel Xeon).", "r²SCAN relaxation, 128 runs (166 atoms): 103 to 1,021 s each on 16 vCPUs (AMD EPYC, Intel Xeon).", "HSE06 single point, 4 runs (166 atoms): 735 to 802 s each on 16 vCPUs (AMD EPYC, Intel Xeon)."]}